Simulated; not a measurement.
{"formula": "C14H16NiO2P2Se4", "space_group": "P-1", "property": "relaxed structure and formation energy", "method": {"name": "r²SCAN+rVV10", "program": "dft", "known_error": "On molecular and organic crystals with hydrogen in our tests, none with a Hubbard U, it put 14 formation energies 0.1 eV per atom below their measured enthalpies, and made volumes 5% too small, on average. Its competing phases and elements may have used any of our builds. Put on one zero, their energies agreed within 0.13 meV per atom in nine of ten, but about one magnetic run in fifty ended in another state."}, "notes": ["The hull is built from a list of measured and predicted phases of these elements, in the same method. Most of those were relaxed by a learned potential and then loosely by DFT, which in a few left the potential's cell as it was.", "In our tests the cohesive energies of 22 transition metals missed by 0.4 eV per atom on average, and a compound carries its elements' errors in proportion.", "The formation energy leaves out zero-point energy, which matters with so much hydrogen.", "The cohesive energy is relative to free atoms, and not to free molecules.", "An organic compound can lie far above the hull and still keep, since its bonds change only over high barriers.", "The groups are judged by their atoms' distances, and leave out bonds to metals.", "A label such as H1 counts that element's sites, in the structure's order.", "Our list of phases has no other structure of this formula, so none was compared."], "caution": "Some of these results are doubtful; see the notes after them.", "structure": {"cell": {"a": 7.114, "b": 8.032, "c": 8.937, "alpha": 70.41, "beta": 72.2, "gamma": 86.44}, "sites": [["Ni", "1a", 0, 0, 0], ["H", "2i", 0.0166, 0.2507, 0.3249], ["H", "2i", 0.072, 0.4431, 0.1446], ["H", "2i", 0.1591, 0.6766, 0.7885], ["H", "2i", 0.128, -0.0048, 0.6635], ["H", "2i", 0.2969, 0.8944, 0.423], ["H", "2i", 0.3798, 0.5204, 0.3778], ["H", "2i", 0.4561, 0.5795, 0.8623], ["H", "2i", 0.4944, 0.8931, 0.8381], ["C", "2i", 0.0455, 0.6354, 0.7479], ["C", "2i", 0.2199, 0.087, 0.5477], ["C", "2i", 0.2433, 0.263, 0.5354], ["C", "2i", 0.3139, 0.0311, 0.4136], ["C", "2i", 0.3617, 0.3837, 0.388], ["C", "2i", 0.4308, 0.1514, 0.2661], ["C", "2i", 0.4539, 0.3268, 0.2533], ["P", "2i", 0.1222, 0.3244, 0.7158], ["O", "2i", 0.1346, 0.5345, 0.6385], ["Se", "2i", 0.1734, 0.7935, 0.156], ["Se", "2i", 0.2563, 0.2131, 0.9139]], "relaxed_in": "r²SCAN+rVV10", "before_relaxation": {"source": "a measured one from the Crystallography Open Database", "space_group": "P-1", "cell": {"a": 7.287, "b": 8.125, "c": 9.089, "alpha": 70.31, "beta": 71.5, "gamma": 85.26}, "sites": [["Ni", "1a", 0, 0, 0], ["H", "2i", 0.0325, 0.2799, 0.2959], ["H", "2i", 0.0408, 0.452, 0.1417], ["H", "2i", 0.1452, 0.6771, 0.7776], ["H", "2i", 0.1498, 0.0138, 0.6257], ["H", "2i", 0.3175, 0.9345, 0.3975], ["H", "2i", 0.3772, 0.5062, 0.388], ["H", "2i", 0.4663, 0.5708, 0.8446], ["H", "2i", 0.4901, 0.8575, 0.8388], ["C", "2i", 0.0439, 0.6263, 0.7551], ["C", "2i", 0.2308, 0.0974, 0.5307], ["C", "2i", 0.2504, 0.2669, 0.5294], ["C", "2i", 0.3281, 0.0511, 0.3955], ["C", "2i", 0.3641, 0.3902, 0.3893], ["C", "2i", 0.4423, 0.1745, 0.2553], ["C", "2i", 0.4579, 0.3442, 0.2524], ["P", "2i", 0.1242, 0.3208, 0.7132], ["O", "2i", 0.1322, 0.5281, 0.6445], ["Se", "2i", 0.1627, 0.7974, 0.1651], ["Se", "2i", 0.2566, 0.205, 0.906]]}}, "values": {"formation_energy_eV_per_atom": -0.17, "energy_above_hull_meV_per_atom": 158, "cohesive_energy_eV_per_atom": 4.63, "band_gap_eV": 1.41, "gap_is_direct": false, "least_direct_gap_eV": 1.46, "density_g_per_cm3": 2.37, "volume_Å3_per_atom": 11.73, "magnetic_order": "none", "covalent_groups_of_non_metals_per_formula_unit": {"C7H8OPSe2": 2}, "dimensions_of_bonding": 0, "is_polar": false, "nearest_neighbours_Å": {"H–C": 1.08, "C–C": 1.38, "C–O": 1.45, "P–O": 1.59, "P–Se": 2.16, "Ni–Se": 2.34}, "neighbours": {"Ni": "4 Se at 2.34 Å [NiSe₄ square]", "H1, H2, H3, H4, H5, H6, H7 and H8": "1 C at 1.08 to 1.09 Å", "C1": "3 H at 1.09 Å and 1 O at 1.45 Å", "C2, C4, C5, C6 and C7": "1 H at 1.08 to 1.09 Å and 2 C at 1.38 to 1.40 Å (C–C–C 119 to 120°)", "C3": "2 C at 1.40 Å (120° apart) and 1 P at 1.79 Å", "P": "1 O at 1.59 Å, 1 C at 1.79 Å (O–P–C 102°) and 2 Se at 2.16 and 2.17 Å", "O": "1 C at 1.45 Å and 1 P at 1.59 Å (C–O–P 118°)", "Se1 and Se2": "1 P at 2.16 to 2.17 Å and 1 Ni at 2.34 Å (P–Se–Ni 80 to 81°)"}, "lowest_mixture_of_other_formulas": [{"formula": "CH4", "space_group": "I-43m", "share_of_atoms": 0.395, "formation_energy_eV_per_atom": -0.258, "structure_is_from": "the Materials Project"}, {"formula": "C", "share_of_atoms": 0.259}, {"formula": "CH5PO3", "space_group": "P2_1/c", "share_of_atoms": 0.159, "formation_energy_eV_per_atom": -1.091, "structure_is_from": "the Materials Project"}, {"formula": "NiPSe3", "space_group": "C2/m", "share_of_atoms": 0.128, "formation_energy_eV_per_atom": -0.282, "structure_is_from": "the Materials Project"}, {"formula": "P2Se7", "space_group": "P-1", "share_of_atoms": 0.033, "formation_energy_eV_per_atom": -0.041, "structure_is_by_analogy": true}, {"formula": "C4H12P2O3", "space_group": "C2/c", "share_of_atoms": 0.026, "formation_energy_eV_per_atom": -0.635, "structure_is_from": "OQMD"}], "energy_above_that_mixture_meV_per_atom": 158}, "measured": ["Measured at 125 K: a = 7.287 Å, b = 8.125 Å, c = 9.089 Å, α = 70.31°, β = 71.50° and γ = 85.26° (Gray et al., Dalton transactions, 2005; COD 7008507). The relaxed volume is 4.7% smaller. In the measured cell, the relaxed fractional coordinates put every atom but H within 0.20 Å of its measured place, and every H within 0.35 Å. A measured place of H is often rough, above all where it was found with X-rays, which hardly see H and put it too near the atom that it is bonded to.", "Measured: volume 12.31 Å³/atom (125 K, diffraction)."], "notes_on_the_results": {"notes": ["DFT reaches this structure both by itself and after a learned potential has taken the relaxation's first steps. No distortion of lower symmetry was looked for, except any that an order of spins or orbitals brings, so the crystal may be unstable against one.", "Through its 4 Se, Ni shares edges with 2 P. Through its 1 O and 2 Se, P shares an edge with 1 Ni. That count leaves out C.", "The strongest bonds, judged by their lengths, form separate NiH₁₆C₁₄P₂O₂Se₄ groups, and the shortest contact between those is H–H at 2.24 Å. Between atoms other than H it is C–C at 3.39 Å.", "The formation energy is relative to ferromagnetic fcc Ni, H₂ molecules, graphite, black P (measured enthalpies usually start from red P or else from white P, which lies higher), O₂ molecules and trigonal Se.", "No moments survive from a start with parallel spins.", "Other spin states of Ni were relaxed from the one that is given, of a net 0 μB per Ni, with any net moment held. They kept its symmetry, so another distortion could lower them. The state of 2 μB lies 578 meV per Ni higher, and has no gap, so it may well need such a distortion.", "The band gap is indirect, from the zone-boundary point k = (0, 0, 0.5) to the zone-boundary point k = (0.5, 0, 0.5). The least direct gap lies at the zone-boundary point k = (0.5, 0, 0.5). Here k is in the reciprocal axes of the conventional cell.", "In our tests on crystals of molecules, so narrow a gap in r²SCAN+rVV10 was typically 40 to 50% narrower than HSE06's."]}, "run_times": {"relaxation_and_ground_state": ["The learned potential PET-OMat, first guess at the structure, which DFT may not use (39 atoms): 24 s on 4 vCPUs (Intel Xeon).", "r²SCAN+rVV10 single point, 3 runs (39 atoms, spin-polarised): from 12 s (18 k-points) to 39 s (96 k-points) on 16 vCPUs (AMD EPYC), summing to 69 s.", "r²SCAN+rVV10 relaxation, 7 runs (39 atoms): from 12 s (24 k-points, 2 steps) to 61 s (24 k-points, spin-polarised, 12 steps) on 16 vCPUs (AMD EPYC), summing to 4.0 min.", "r²SCAN+rVV10 single point with band energies, 2 runs (39 atoms, 24 k-points): 10 s (bands at 14 k-points) and 24 s (bands at 93 k-points) on 16 vCPUs (AMD EPYC).", "Together these used 93 vCPU-minutes."]}}